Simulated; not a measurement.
{"material": "amorphous Ge₃₇Te₃₄Se₂₉", "family": "selector and phase-change alloys", "design": {"base": "Se", "second": "Ge", "second_percent": 37, "third": "Te", "third_percent": 34, "fourth": null, "fourth_percent": 0}, "nominal_atomic_percent": {"Ge": 37.0, "Se": 29.0, "Te": 34.0}, "method": "One cell of this glass, which learned potentials quenched from the melt and DFT then relaxed. One cell's values scatter about the glass's. The melts were cooled under a load, which was chosen to bring six trial glasses near their measured densities. So fast a quench leaves more disorder than a real glass has, and the composition may really crystallise or unmix. VASP then calculated the cells in r²SCAN+rVV10 at one k-point, without spin. A cell counts as relaxed if no force is over 0.15 eV/Å. A learned potential proposes how the ions follow a strain or a field, and directions in which it slides are pinned. That can leave one cell's modulus a fifth too high. The moduli are Voigt's averages, an upper bound. Neighbours are counted within 0.4 Å of the sum of their covalent radii but not across four-membered rings, and their means are over the atoms. The mean bond length averages each kind of bond's median. The formation energy is from the elements' crystals and molecules, whose runs had their own cutoff and k-meshes, with no correction. The electrons' responses are plain r²SCAN's. The spectrum is of independent electrons on a finer mesh, with the empty bands raised by HSE06's shift. Tauc's line is fitted where α is 100,000 to 400,000 per cm. The index is at 1550 nm, from that spectrum alone. The index leaves out the defects' absorption, below the Tauc gap or under 0.25 eV in r²SCAN. A nearly gapless cell's index can be a fifth from the others'.", "check_against_measurements": {"summary": "Against measurements on chalcogenide films and glasses, this method's mean error, and its root-mean-square error in a change, were: density 3% low and 4% (32 cases, and 1 with no value); Young's modulus 14% low and 20% (32 cases); index 7% high and 11% (18 cases); dielectric constant κ 4% high and 24% (8 cases, and 2 with no value); Tauc gap 22% low and 29% (27 cases). Over amorphous materials of all sorts, they were 1% high and 2% for 50 bond lengths, and 1% high and 13% for 53 coordination numbers. Between like materials the Tauc gap did no better than predicting no change. There were too few cases to judge dielectric constant κ. No formation energy or thermal conductivity was compared.", "properties": {"density": {"bar": "met", "least_change_taken_as_resolved": "10%"}, "Young's modulus": {"bar": "missed, with an error in a change of 20%, against a bar of 13% and 44% for predicting no change", "least_change_taken_as_resolved": "22%"}, "refractive index": {"bar": "missed, with an error in a change of 11%, against a bar of 3.5% and 22% for predicting no change", "least_change_taken_as_resolved": "13%"}, "mean bond length": {"bar": "missed, with an error in a change of 2.7% among films, against a bar of 2% and 22% for predicting no change", "least_change_taken_as_resolved": "4%"}, "mean coordination number": {"bar": "missed, with an error in a change of 13% (15% among films), against a bar of 10% and 69% for predicting no change", "least_change_taken_as_resolved": "17%"}}, "failed": {"Tauc gap, between like materials": "an error in a change of 29%, against a bar of 9% and 24% for predicting no change"}}, "atoms_in_the_cell": {"Ge": 37, "Se": 29, "Te": 34}, "density_g_per_cm3": 4.822, "youngs_modulus_gpa": 19.476, "mean_coordination": 2.74, "mean_bond_length_angstrom": 2.535, "formation_energy_ev_per_atom": -0.061, "static_dielectric_constant": 15.565, "refractive_index": 3.332, "tauc_gap_ev": 0.805, "bulk_modulus_gpa": 14.396, "shear_modulus_gpa": 7.64, "electronic_dielectric_constant": 9.875, "hse06_gap_between_levels_at_gamma_ev": 1.102, "failures": [], "structure_from_the_learned_potential": {"cubic_cell_side_angstrom": 14.63, "positions_angstrom": {"Ge": [[0.285, 5.139, 10.968], [5.69, 7.658, 9.154], [9.207, 2.326, 3.03], [0.011, 2.471, 13.965], [3.465, 0.261, 6.834], [2.712, 2.279, 3.029], [11.461, 3.145, 9.272], [0.779, 13.773, 1.224], [7.502, 8.241, 6.053], [1.756, 11.516, 6.024], [2.744, 7.553, 9.449], [14.098, 8.933, 7.412], [8.063, 14.104, 0.91], [10.829, 8.925, 4.703], [5.455, 12.879, 8.651], [6.549, 11.183, 13.499], [1.467, 13.938, 13.468], [13.86, 11.254, 13.977], [3.273, 7.676, 3.028], [0.845, 13.703, 8.801], [7.539, 8.66, 13.108], [0.091, 8.327, 1.537], [12.392, 0.896, 8.868], [6.08, 5.175, 11.672], [9.981, 5.2, 12.407], [2.046, 5.037, 0.667], [4.503, 13.723, 0.776], [7.532, 5.049, 0.491], [10.909, 9.136, 9.244], [3.186, 5.007, 9.228], [4.119, 6.296, 14.295], [13.789, 0.657, 2.343], [11.256, 12.031, 1.913], [4.526, 9.965, 6.096], [11.078, 8.818, 12.816], [13.032, 12.218, 8.423], [10.365, 2.085, 5.919]], "Se": [[9.719, 1.143, 0.986], [0.961, 7.388, 11.127], [13.649, 10.028, 9.501], [1.274, 13.882, 6.2], [2.142, 2.555, 0.429], [6.117, 0.67, 1.481], [11.58, 0.218, 6.719], [12.757, 2.016, 0.698], [9.55, 8.676, 14.552], [8.43, 1.101, 4.916], [3.085, 10.79, 7.869], [5.199, 11.502, 0.884], [11.572, 6.789, 11.589], [11.239, 3.156, 3.949], [0.062, 1.371, 8.706], [3.776, 14.461, 13.263], [0.281, 11.473, 1.511], [2.116, 3.671, 10.894], [4.572, 6.96, 11.937], [7.994, 13.342, 13.214], [9.878, 4.955, 0.142], [8.142, 6.389, 11.485], [10.2, 10.372, 11.312], [13.386, 8.973, 13.51], [0.208, 0.874, 12.239], [14.154, 10.696, 5.801], [9.846, 3.688, 7.588], [6.248, 3.734, 13.57], [1.309, 7.446, 7.337]], "Te": [[10.267, 2.81, 11.539], [6.612, 10.1, 9.794], [4.835, 11.404, 11.503], [10.109, 11.325, 5.385], [3.058, 10.506, 4.009], [6.982, 10.786, 5.755], [0.757, 7.232, 4.003], [0.26, 2.193, 4.126], [2.738, 8.498, 0.457], [14.222, 5.697, 1.991], [2.828, 13.981, 2.776], [12.108, 7.49, 6.459], [5.466, 13.647, 5.912], [8.623, 11.875, 2.092], [11.963, 9.488, 2.429], [3.745, 5.017, 2.741], [11.844, 13.6, 10.532], [11.77, 12.755, 14.087], [13.639, 4.717, 13.2], [3.45, 0.161, 9.41], [8.898, 7.307, 4.083], [5.0, 7.354, 6.253], [7.666, 14.443, 9.247], [6.448, 7.43, 0.757], [13.284, 4.969, 8.887], [6.913, 0.59, 11.688], [10.335, 11.616, 8.13], [0.998, 11.761, 12.178], [2.207, 4.347, 6.833], [4.065, 2.588, 5.855], [12.236, 13.682, 3.686], [7.201, 3.972, 2.823], [5.619, 3.968, 9.417], [8.442, 7.53, 8.322]]}}, "structure_relaxed_by_dft": {"cubic_cell_side_angstrom": 14.749, "positions_angstrom": {"Ge": [[0.244, 5.23, 11.077], [6.014, 7.691, 9.235], [9.271, 2.276, 2.97], [0.101, 2.437, 14.079], [3.462, 0.307, 6.992], [2.743, 2.278, 3.074], [11.576, 3.294, 9.252], [0.808, 13.785, 1.237], [7.529, 8.393, 6.06], [1.835, 11.672, 6.05], [2.687, 7.742, 9.511], [14.218, 9.165, 7.401], [8.183, 14.082, 0.885], [10.861, 9.175, 4.73], [5.365, 13.029, 8.952], [6.695, 11.193, 13.584], [1.506, 13.964, 13.608], [13.957, 11.231, 14.131], [3.174, 7.69, 3.088], [0.793, 13.914, 8.974], [7.66, 8.667, 13.228], [14.739, 8.204, 1.547], [12.568, 1.077, 8.865], [6.005, 5.271, 11.747], [9.99, 5.226, 12.46], [2.076, 5.048, 0.664], [4.576, 13.652, 0.802], [7.493, 5.029, 0.448], [11.11, 9.256, 9.359], [3.149, 5.187, 9.281], [4.164, 6.405, 14.39], [13.952, 0.579, 2.333], [11.352, 12.103, 1.96], [4.439, 9.906, 6.18], [11.165, 8.844, 12.958], [13.057, 12.45, 8.404], [10.502, 2.159, 5.878]], "Se": [[9.849, 1.001, 0.99], [0.866, 7.502, 11.128], [13.758, 10.255, 9.503], [1.303, 14.05, 6.369], [2.206, 2.509, 0.469], [6.218, 0.507, 1.42], [11.872, 0.4, 6.674], [12.937, 1.91, 0.632], [9.66, 8.676, 14.716], [8.549, 1.128, 4.938], [3.032, 10.845, 7.946], [5.369, 11.455, 0.899], [11.623, 6.803, 11.714], [11.304, 3.181, 3.848], [0.134, 1.517, 8.758], [3.846, 14.39, 13.42], [0.294, 11.467, 1.523], [2.115, 3.824, 10.969], [4.595, 7.149, 12.052], [8.175, 13.337, 13.304], [9.83, 4.859, 0.065], [8.144, 6.373, 11.51], [10.394, 10.471, 11.454], [13.484, 8.949, 13.628], [0.379, 0.866, 12.333], [14.328, 10.893, 5.771], [10.021, 3.826, 7.508], [6.099, 3.812, 13.646], [1.251, 7.598, 7.356]], "Te": [[10.393, 2.869, 11.516], [6.854, 10.111, 9.908], [4.971, 11.382, 11.576], [10.028, 11.523, 5.51], [3.066, 10.498, 4.023], [6.822, 10.929, 5.846], [0.662, 7.165, 4.087], [0.286, 2.121, 4.122], [2.617, 8.509, 0.53], [14.3, 5.6, 2.052], [2.882, 14.043, 2.762], [12.167, 7.747, 6.466], [5.498, 13.826, 6.121], [8.728, 11.884, 2.152], [12.195, 9.664, 2.558], [3.743, 5.03, 2.801], [12.077, 13.917, 10.546], [11.859, 12.72, 14.227], [13.797, 4.679, 13.331], [3.381, 0.23, 9.586], [8.953, 7.551, 4.049], [5.104, 7.343, 6.306], [7.466, 14.739, 9.444], [6.508, 7.453, 0.753], [13.398, 5.125, 8.961], [7.067, 0.635, 12.026], [10.379, 11.711, 8.26], [0.951, 11.792, 12.319], [2.234, 4.48, 6.871], [4.071, 2.636, 6.0], [12.332, 13.801, 3.688], [7.199, 3.858, 2.747], [5.55, 4.079, 9.489], [8.614, 7.628, 8.279]]}}, "run_times": ["melt and quench on a learned NEP in LAMMPS, and an anneal on PET-MAD-S 1.6, 6 runs (100 atoms): 990 to 1,355 s each on 4 vCPUs (AMD EPYC).", "r²SCAN+rVV10 relaxation in VASP, 6 runs (100 atoms): 687 to 1,563 s each on 16 vCPUs (AMD EPYC).", "r²SCAN response to a field in VASP, 4 runs (100 atoms): 2,495 to 4,052 s each on 16 vCPUs (AMD EPYC).", "r²SCAN+rVV10 force constants in VASP, 4 runs (100 atoms): 489 to 977 s each on 16 vCPUs (AMD EPYC).", "r²SCAN+rVV10 elastic constants in VASP, 6 runs (100 atoms): 946 to 1,391 s each on 16 vCPUs (AMD EPYC).", "HSE06 levels in VASP, 4 runs (100 atoms): 191 to 345 s each on 16 vCPUs (AMD EPYC, Intel Xeon).", "r²SCAN optical spectrum in VASP, 4 runs (100 atoms): 418 to 891 s each on 16 vCPUs (AMD EPYC)."]}